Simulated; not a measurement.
{"formula": "NiPtO4", "space_group": "I4_1md", "property": "Bader charges", "method": {"name": "r²SCAN+U (U = 2.4 eV on Ni), with Bader's analysis of the density", "program": "our DFT code", "known_error": "In our tests on over 100 crystals, our DFT code's and VASP's mean charges of an element differed by 0.01 e in the median, and by about 0.3 e at most, in perchlorates, where our DFT code's match a calculation with all the electrons."}, "notes": ["A Bader charge is not an oxidation state: in a salt it's usually smaller, and in an alloy it also counts how the atoms share the space.", "Our own script averages the atoms' charges, and gives any maximum of the density on a bond between two like atoms of a non-metal or metalloid to those atoms.", "Electrons between the atoms, as in an electride, count as an atom's unless the density has a maximum there.", "The values leave out spin–orbit coupling.", "The remaining notes are on the crystal's structure and ground state.", "r²SCAN+U can choose the wrong magnetic order, or give one to a crystal that really has none."], "caution": "The crystal's structure or ground state is in some doubt; see the notes after the results.", "values": {"mean_charges_e": {"Ni": 1.5, "Pt": 1.91, "O": -0.85}, "mean_basin_volumes_Å3": {"Ni": 7.7, "Pt": 11.5, "O": 10.5}}, "structure": {"cell": {"a": 6.282, "c": 6.188}, "sites": [["Ni", "4a", 0, 0, 0], ["Pt", "4a", 0, 0, 0.4868], ["O", "8b", 0, 0.1923, 0.7418], ["O", "8b", 0, 0.1968, 0.243]], "relaxed_in": "r²SCAN+U (U = 2.4 eV on Ni)", "starting_structure": "a calculated one from the Alexandria database"}, "ground_state": {"method": "r²SCAN+U", "program": "our DFT code", "energy_above_hull_meV_per_atom": 36, "magnetic_order": "ferromagnetic"}, "notes_on_the_results": {"notes": ["The remaining notes are on the crystal's structure and ground state.", "The crystal comes out as a metal with its U, which suits insulators: a U favours moments, and an order of charges or orbitals that would open a gap can be missed."]}, "run_times": {"this_property": ["Our DFT code, r²SCAN+U single point with Bader charges (12 atoms, 768 k-points, spin-polarised): 26 s on 16 vCPUs (AMD EPYC)."]}}